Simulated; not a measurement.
{"material": "amorphous Al₀.₉Ta₀.₁O₁.₆ on InAs", "family": "amorphous insulators on silicon, germanium and other cubic channels", "design": {"channel": "InAs", "host": "Al", "guest": "Ta", "share": 0.1, "nitrogen": 0}, "what": "one periodic stack of amorphous Al₀.₉Ta₀.₁O₁.₆ and InAs(001), with two interfaces", "formula": "Al63In48Ta7As40O124", "method": "A stack is periodic, with two abrupt interfaces on InAs(001), and has no native oxide, interlayer, hydrogen or fixed charge. Both of the channel's faces end in In. The insulator has just enough extra anions to take the electrons of the faces' cut bonds. The insulator was melted and quenched between the faces by the learned potential PET-MAD, with every mass set to 25 u, under restraints that keep the channel whole, its back bonds free of anions, the anions apart and the film unpolarised. Then r²SCAN relaxed it for up to about eight steps at one k-point, with the channel's inner planes held, and lined up the two sides by the potentials at their atoms. The insulator's edges are medians over 6 cells of the glass alone, which PET-MAD quenched and r²SCAN relaxed. They are from PBE0 with 1/ε∞ of exact exchange, in one snapshot of PET-MAD's zero-point and 300 K vibrations. The channel's edges are HSE06's at r²SCAN's lattice, with the valence edge raised as spin–orbit coupling raises r²SCAN's. The code is our DFT code, but for the channel's lattice and spin–orbit shift and the glass's ε∞, which are VASP's.", "check_against_measurements": {"summary": "This method failed its check, against internal photoemission from one group on 12 channels and photoemission from seven groups on silicon. Between channels, a change in the insulator's conduction edge over the channel's valence edge was 0.68 eV off (root mean square), where 0.5 was allowed and predicting no change gives 0.70. A change of insulator was 0.69 eV off for electrons, against 0.64, and 0.87 for holes, against 0.92. Without silica, both were about twice as far off as predicting no change. Against internal photoemission, the conduction edges of insulators other than silica lay 0.5 eV too low on silicon, on average, and 0.5 eV too high on germanium. Barriers for holes were 0.7 eV too high on average, and Al₂O₃'s and HfO₂'s on silicon 0.9 to 2.3 eV too high. Nine of the alloy channels weren't compared, SiGe among them. The channel's gap, which the barrier for electrons subtracts, is unchecked, as are the density, the permittivity and the bonds.", "properties": {}}, "caveats": ["The potential feels no long-range field, and it sets where the ions near the interface end up, and so the interface's dipole. Melting eight pairs again in r²SCAN moved their mean barriers by up to 0.7 eV, and the standard errors leave that out.", "A stack has a gap if r²SCAN gives it over 0.3 eV at its one k-point. The others are averaged in, and the mean is unsound if they are the majority.", "By our own rule, a cell is partly crystallised if its cations' strongest Bragg peak is over half a perfect crystal's. Glassy ones have 0.15 to 0.4 of it, and some lie between.", "The hybrid's gaps of these glasses can miss those of real films by about 2 eV either way. Silica's is 9.9 eV against a measured 8.9 (Afanas'ev and Stesmans, 2000)."], "against_photoemission": "This very pair wasn't compared. In the check's Al₂O₃ on InAs, the insulator's conduction edge over the channel's valence edge is 0.26 eV above one group's measured value, and the barrier for holes is 0.80 eV above what follows from that group's gap of the insulator. This design may miss by another amount.", "this_stack": {"electron_barrier_ev": 3.375, "hole_barrier_ev": 3.546, "r2scan_gap_at_one_k_point_ev": 1.258}, "mean_of_all_stacks": {"electron_barrier_ev": 3.912, "hole_barrier_ev": 3.007, "percent_with_a_gap": 100.0}, "partly_crystallised": false, "strongest_bragg_peak_of_the_cations": 0.171, "mean_atom_of_the_channel_faces": {"bonds_to_insulator_anions": 2.562, "bonds_to_insulator_cations": 0.562, "bonds_along_the_face": 0.0, "share_with_under_four_bonds": 0.0}, "largest_force_left_ev_angstrom": 0.031, "quench_ps": 13.8, "structure_from_learned_potential": {"lattice_angstrom": [[12.219, 0.0, 0.0], [0.0, 12.219, 0.0], [0.0, 0.0, 32.919]], "sites_fractional": [["In", 0.0105, 0.0198, 0.4755], ["In", 0.2904, 0.274, 0.4767], ["In", 0.0262, 0.5099, 0.4547], ["In", 0.2615, 0.7766, 0.4596], ["In", 0.5034, 0.9883, 0.4598], ["In", 0.7425, 0.1995, 0.4604], ["In", 0.4994, 0.4991, 0.4495], ["In", 0.7273, 0.7275, 0.4676], ["As", 0.1442, 0.3617, 0.4193], ["As", 0.3845, 0.1375, 0.4201], ["As", 0.1205, 0.8958, 0.4208], ["As", 0.3716, 0.636, 0.4136], ["As", 0.6359, 0.3598, 0.4172], ["As", 0.8863, 0.1112, 0.4146], ["As", 0.6332, 0.8688, 0.4161], ["As", 0.8735, 0.6277, 0.4193], ["In", 0.004, 0.2523, 0.3717], ["In", 0.255, 0.0104, 0.3734], ["In", 0.0017, 0.757, 0.3735], ["In", 0.248, 0.4995, 0.371], ["In", 0.5016, 0.251, 0.3698], ["In", 0.7513, 0.9994, 0.3692], ["In", 0.5027, 0.753, 0.3689], ["In", 0.7538, 0.4991, 0.3716], ["As", 0.125, 0.125, 0.3248], ["As", 0.375, 0.375, 0.3248], ["As", 0.125, 0.625, 0.3248], ["As", 0.375, 0.875, 0.3248], ["As", 0.625, 0.125, 0.3248], ["As", 0.875, 0.375, 0.3248], ["As", 0.625, 0.625, 0.3248], ["As", 0.875, 0.875, 0.3248], ["In", 0.0, 0.0, 0.2784], ["In", 0.25, 0.25, 0.2784], ["In", 0.0, 0.5, 0.2784], ["In", 0.25, 0.75, 0.2784], ["In", 0.5, 0.0, 0.2784], ["In", 0.75, 0.25, 0.2784], ["In", 0.5, 0.5, 0.2784], ["In", 0.75, 0.75, 0.2784], ["As", 0.125, 0.375, 0.232], ["As", 0.375, 0.125, 0.232], ["As", 0.125, 0.875, 0.232], ["As", 0.375, 0.625, 0.232], ["As", 0.625, 0.375, 0.232], ["As", 0.875, 0.125, 0.232], ["As", 0.625, 0.875, 0.232], ["As", 0.875, 0.625, 0.232], ["In", 0.0, 0.25, 0.1856], ["In", 0.25, 0.0, 0.1856], ["In", 0.0, 0.75, 0.1856], ["In", 0.25, 0.5, 0.1856], ["In", 0.5, 0.25, 0.1856], ["In", 0.75, 0.0, 0.1856], ["In", 0.5, 0.75, 0.1856], ["In", 0.75, 0.5, 0.1856], ["As", 0.125, 0.125, 0.1392], ["As", 0.375, 0.375, 0.1392], ["As", 0.125, 0.625, 0.1392], ["As", 0.375, 0.875, 0.1392], ["As", 0.625, 0.125, 0.1392], ["As", 0.875, 0.375, 0.1392], ["As", 0.625, 0.625, 0.1392], ["As", 0.875, 0.875, 0.1392], ["In", 0.9902, 0.0027, 0.0927], ["In", 0.2412, 0.2602, 0.095], ["In", 0.9991, 0.5045, 0.0915], ["In", 0.2524, 0.7487, 0.0934], ["In", 0.4976, 0.0022, 0.0926], ["In", 0.7444, 0.2539, 0.094], ["In", 0.5072, 0.4974, 0.0944], ["In", 0.7614, 0.7416, 0.0932], ["As", 0.1218, 0.3764, 0.0449], ["As", 0.374, 0.144, 0.0506], ["As", 0.1157, 0.868, 0.0481], ["As", 0.3978, 0.6359, 0.0511], ["As", 0.6216, 0.3753, 0.0441], ["As", 0.8612, 0.1281, 0.0467], ["As", 0.6382, 0.878, 0.05], ["As", 0.8919, 0.6404, 0.0428], ["In", 0.9755, 0.2554, 0.9994], ["In", 0.2132, 0.0374, 0.0173], ["In", 0.0698, 0.7333, 0.9856], ["In", 0.277, 0.4954, 0.0117], ["In", 0.4796, 0.2692, 0.9954], ["In", 0.7098, 0.0305, 0.0012], ["In", 0.5071, 0.7767, 0.0013], ["In", 0.7746, 0.4892, 0.0079], ["O", 0.4517, 0.9401, 0.9922], ["Ta", 0.3936, 0.9939, 0.945], ["O", 0.5068, 0.0013, 0.8309], ["Al", 0.7636, 0.9633, 0.5233], ["O", 0.861, 0.8025, 0.8993], ["O", 0.5774, 0.8386, 0.7128], ["O", 0.6855, 0.8395, 0.515], ["Al", 0.0764, 0.5428, 0.6385], ["O", 0.4558, 0.191, 0.8712], ["Al", 0.119, 0.4191, 0.5499], ["O", 0.1973, 0.3068, 0.5338], ["Al", 0.6778, 0.622, 0.9191], ["O", 0.8148, 0.8281, 0.6645], ["O", 0.5407, 0.3204, 0.9307], ["O", 0.3462, 0.7498, 0.6686], ["Al", 0.0338, 0.8857, 0.8117], ["O", 0.7421, 0.9491, 0.5774], ["O", 0.7032, 0.1657, 0.8959], ["O", 0.4143, 0.393, 0.4901], ["O", 0.3376, 0.9356, 0.57], ["O", 0.5393, 0.5671, 0.9178], ["Al", 0.997, 0.3106, 0.6148], ["O", 0.0299, 0.1894, 0.4929], ["O", 0.8335, 0.2486, 0.8049], ["O", 0.2762, 0.0742, 0.8288], ["O", 0.0705, 0.4316, 0.6015], ["O", 0.0887, 0.5646, 0.6938], ["O", 0.7617, 0.9772, 0.9415], ["O", 0.6992, 0.4366, 0.7933], ["Al", 0.9136, 0.8162, 0.7062], ["Al", 0.9498, 0.291, 0.5182], ["O", 0.2243, 0.7646, 0.5246], ["Al", 0.6522, 0.5765, 0.5297], ["O", 0.6105, 0.15, 0.9741], ["Al", 0.8193, 0.9428, 0.6246], ["Al", 0.8609, 0.6886, 0.8601], ["O", 0.0077, 0.2486, 0.5662], ["Al", 0.4797, 0.3862, 0.538], ["O", 0.8944, 0.444, 0.7405], ["Al", 0.564, 0.0734, 0.6521], ["Al", 0.4576, 0.951, 0.6], ["O", 0.6305, 0.8349, 0.7927], ["O", 0.9303, 0.4999, 0.6586], ["O", 0.3909, 0.2772, 0.8086], ["Al", 0.0829, 0.9711, 0.5927], ["O", 0.7305, 0.1589, 0.7288], ["Al", 0.5854, 0.1203, 0.5489], ["O", 0.0197, 0.38, 0.907], ["Al", 0.4434, 0.133, 0.8151], ["O", 0.5275, 0.0769, 0.5983], ["Al", 0.0487, 0.0857, 0.9424], ["O", 0.7434, 0.0559, 0.8094], ["O", 0.8066, 0.3005, 0.5097], ["O", 0.6061, 0.6085, 0.7247], ["Al", 0.6695, 0.8351, 0.6711], ["O", 0.8907, 0.3905, 0.9769], ["Al", 0.0838, 0.3407, 0.8614], ["O", 0.0111, 0.5893, 0.9593], ["O", 0.6776, 0.8745, 0.8642], ["Al", 0.5753, 0.7376, 0.7556], ["O", 0.2169, 0.6341, 0.9836], ["Ta", 0.8854, 0.6418, 0.5657], ["Al", 0.4615, 0.4397, 0.9253], ["Al", 0.3216, 0.7342, 0.7842], ["Al", 0.6193, 0.2326, 0.704], ["O", 0.7875, 0.6218, 0.5195], ["O", 0.5719, 0.1994, 0.7911], ["O", 0.9223, 0.1583, 0.9435], ["O", 0.3568, 0.9106, 0.4814], ["O", 0.8377, 0.5053, 0.5842], ["O", 0.1562, 0.8409, 0.6014], ["O", 0.2127, 0.7264, 0.7464], ["Al", 0.4582, 0.6861, 0.9063], ["O", 0.3108, 0.6222, 0.8154], ["O", 0.2966, 0.9174, 0.7271], ["Al", 0.1696, 0.9212, 0.9113], ["O", 0.6235, 0.44, 0.5409], ["O", 0.0594, 0.5992, 0.7736], ["Al", 0.1772, 0.5872, 0.7353], ["O", 0.1568, 0.9154, 0.7843], ["O", 0.407, 0.7524, 0.9497], ["O", 0.77, 0.5362, 0.9436], ["O", 0.17, 0.4746, 0.8509], ["O", 0.0492, 0.8032, 0.6831], ["Ta", 0.9334, 0.4914, 0.9301], ["Al", 0.3388, 0.6035, 0.6646], ["O", 0.5894, 0.6424, 0.7989], ["Ta", 0.8522, 0.4294, 0.7932], ["Al", 0.4963, 0.317, 0.7712], ["O", 0.0973, 0.9903, 0.7155], ["Ta", 0.1075, 0.1265, 0.6807], ["O", 0.6691, 0.9714, 0.6543], ["O", 0.5013, 0.1414, 0.6958], ["O", 0.4305, 0.7479, 0.7483], ["O", 0.648, 0.7533, 0.9404], ["O", 0.3829, 0.3058, 0.7326], ["Al", 0.7146, 0.1771, 0.7841], ["Al", 0.0411, 0.7921, 0.6302], ["O", 0.1475, 0.0725, 0.9031], ["Al", 0.374, 0.1655, 0.7217], ["O", 0.0016, 0.401, 0.8182], ["O", 0.3244, 0.6251, 0.9002], ["O", 0.9635, 0.1388, 0.7167], ["O", 0.6914, 0.485, 0.6553], ["O", 0.0741, 0.896, 0.8641], ["Al", 0.5094, 0.6942, 0.6064], ["Al", 0.3577, 0.297, 0.859], ["O", 0.6872, 0.0827, 0.5072], ["O", 0.3467, 0.8607, 0.8094], ["O", 0.2181, 0.2711, 0.8678], ["O", 0.3642, 0.694, 0.5857], ["O", 0.4932, 0.7674, 0.8647], ["Al", 0.9109, 0.1267, 0.829], ["O", 0.7114, 0.199, 0.5747], ["O", 0.247, 0.1562, 0.6979], ["O", 0.8881, 0.9439, 0.5028], ["Al", 0.8163, 0.0962, 0.9158], ["O", 0.471, 0.5822, 0.6445], ["O", 0.313, 0.5462, 0.7116], ["O", 0.8643, 0.957, 0.7206], ["O", 0.5997, 0.6084, 0.4816], ["Al", 0.6229, 0.7429, 0.8371], ["O", 0.5505, 0.2574, 0.5351], ["O", 0.0938, 0.0348, 0.5469], ["O", 0.8519, 0.3149, 0.6254], ["O", 0.0208, 0.9437, 0.9392], ["Al", 0.1367, 0.6532, 0.5191], ["O", 0.8901, 0.0388, 0.8747], ["O", 0.8883, 0.6753, 0.7258], ["Ta", 0.5607, 0.164, 0.916], ["O", 0.0381, 0.1965, 0.8448], ["Al", 0.9536, 0.9125, 0.8934], ["O", 0.3908, 0.4205, 0.9721], ["O", 0.9612, 0.907, 0.6115], ["O", 0.1026, 0.1399, 0.9873], ["O", 0.206, 0.4592, 0.7653], ["Al", 0.2729, 0.8044, 0.5721], ["Al", 0.3429, 0.0071, 0.5211], ["O", 0.7996, 0.7516, 0.5861], ["O", 0.4024, 0.1465, 0.9504], ["O", 0.9703, 0.0198, 0.7984], ["Al", 0.3405, 0.4387, 0.7466], ["O", 0.1604, 0.7825, 0.9308], ["Al", 0.8322, 0.0884, 0.6996], ["O", 0.4635, 0.4619, 0.7753], ["O", 0.9175, 0.5744, 0.883], ["O", 0.597, 0.3469, 0.7322], ["Al", 0.6467, 0.9579, 0.8219], ["Al", 0.7261, 0.8553, 0.9138], ["O", 0.6043, 0.6629, 0.5672], ["Al", 0.6701, 0.8052, 0.5675], ["Al", 0.4205, 0.8963, 0.8533], ["Al", 0.5962, 0.5197, 0.7694], ["O", 0.1949, 0.5442, 0.5478], ["O", 0.2334, 0.5623, 0.6304], ["O", 0.4029, 0.4576, 0.5721], ["Al", 0.2703, 0.6999, 0.9418], ["O", 0.3276, 0.9188, 0.8943], ["O", 0.0025, 0.6763, 0.5317], ["Ta", 0.4127, 0.8517, 0.7004], ["O", 0.3844, 0.0814, 0.7655], ["O", 0.3848, 0.4296, 0.8785], ["O", 0.0098, 0.6591, 0.6134], ["Al", 0.6899, 0.3112, 0.5419], ["O", 0.5287, 0.0068, 0.9131], ["O", 0.5386, 0.8382, 0.5908], ["Al", 0.171, 0.1362, 0.8568], ["O", 0.2606, 0.122, 0.512], ["O", 0.6168, 0.7173, 0.6475], ["O", 0.0608, 0.258, 0.657], ["O", 0.715, 0.6615, 0.8685], ["Al", 0.3073, 0.5552, 0.5825], ["O", 0.1272, 0.0549, 0.6324], ["O", 0.4475, 0.9545, 0.6553], ["Al", 0.1095, 0.4906, 0.8031], ["Al", 0.9806, 0.0124, 0.7458], ["Al", 0.1306, 0.1716, 0.5341], ["Al", 0.2862, 0.9814, 0.7858], ["Al", 0.6033, 0.5843, 0.6711], ["Al", 0.9436, 0.6879, 0.7778], ["Al", 0.769, 0.1973, 0.6225], ["O", 0.2427, 0.9672, 0.9601], ["Al", 0.1411, 0.853, 0.7321], ["O", 0.1457, 0.6262, 0.4679], ["Al", 0.946, 0.5487, 0.7078], ["O", 0.9355, 0.7697, 0.8235], ["O", 0.6545, 0.1993, 0.6538], ["O", 0.861, 0.583, 0.8052], ["O", 0.844, 0.0855, 0.6445], ["O", 0.9979, 0.8276, 0.7565], ["Al", 0.813, 0.4563, 0.6335], ["O", 0.0083, 0.4248, 0.5138], ["O", 0.4832, 0.0429, 0.5216], ["Al", 0.297, 0.5402, 0.8578]]}, "structure_after_r2scan": {"lattice_angstrom": [[12.219, 0.0, 0.0], [0.0, 12.219, 0.0], [0.0, 0.0, 32.919]], "sites_fractional": [["In", 0.0044, 0.0065, 0.4771], ["In", 0.2847, 0.2631, 0.4772], ["In", 0.0213, 0.5016, 0.4547], ["In", 0.2571, 0.7667, 0.4594], ["In", 0.5007, 0.9789, 0.4605], ["In", 0.7365, 0.1897, 0.4598], ["In", 0.4947, 0.491, 0.4496], ["In", 0.7234, 0.7203, 0.4673], ["As", 0.141, 0.3543, 0.4193], ["As", 0.3842, 0.1314, 0.4208], ["As", 0.1181, 0.8905, 0.4212], ["As", 0.3688, 0.6289, 0.4136], ["As", 0.6348, 0.3551, 0.4177], ["As", 0.8849, 0.1048, 0.4149], ["As", 0.6311, 0.8636, 0.4159], ["As", 0.8719, 0.6235, 0.4195], ["In", 0.9992, 0.2481, 0.3719], ["In", 0.2528, 0.0071, 0.374], ["In", 0.9999, 0.754, 0.3739], ["In", 0.2436, 0.4944, 0.3712], ["In", 0.4992, 0.2482, 0.3701], ["In", 0.7483, 0.9967, 0.3695], ["In", 0.4992, 0.7493, 0.3693], ["In", 0.7515, 0.497, 0.3719], ["As", 0.125, 0.125, 0.3248], ["As", 0.375, 0.375, 0.3248], ["As", 0.125, 0.625, 0.3248], ["As", 0.375, 0.875, 0.3248], ["As", 0.625, 0.125, 0.3248], ["As", 0.875, 0.375, 0.3248], ["As", 0.625, 0.625, 0.3248], ["As", 0.875, 0.875, 0.3248], ["In", 0.0, 0.0, 0.2784], ["In", 0.25, 0.25, 0.2784], ["In", 0.0, 0.5, 0.2784], ["In", 0.25, 0.75, 0.2784], ["In", 0.5, 0.0, 0.2784], ["In", 0.75, 0.25, 0.2784], ["In", 0.5, 0.5, 0.2784], ["In", 0.75, 0.75, 0.2784], ["As", 0.125, 0.375, 0.232], ["As", 0.375, 0.125, 0.232], ["As", 0.125, 0.875, 0.232], ["As", 0.375, 0.625, 0.232], ["As", 0.625, 0.375, 0.232], ["As", 0.875, 0.125, 0.232], ["As", 0.625, 0.875, 0.232], ["As", 0.875, 0.625, 0.232], ["In", 0.0, 0.25, 0.1856], ["In", 0.25, 0.0, 0.1856], ["In", 0.0, 0.75, 0.1856], ["In", 0.25, 0.5, 0.1856], ["In", 0.5, 0.25, 0.1856], ["In", 0.75, 0.0, 0.1856], ["In", 0.5, 0.75, 0.1856], ["In", 0.75, 0.5, 0.1856], ["As", 0.125, 0.125, 0.1392], ["As", 0.375, 0.375, 0.1392], ["As", 0.125, 0.625, 0.1392], ["As", 0.375, 0.875, 0.1392], ["As", 0.625, 0.125, 0.1392], ["As", 0.875, 0.375, 0.1392], ["As", 0.625, 0.625, 0.1392], ["As", 0.875, 0.875, 0.1392], ["In", 0.9907, 0.001, 0.0919], ["In", 0.2422, 0.259, 0.0938], ["In", 0.9994, 0.5046, 0.0905], ["In", 0.2528, 0.7481, 0.0922], ["In", 0.4974, 0.0016, 0.092], ["In", 0.7441, 0.2539, 0.093], ["In", 0.5063, 0.4976, 0.0938], ["In", 0.7618, 0.7414, 0.0928], ["As", 0.1201, 0.3741, 0.0433], ["As", 0.3727, 0.1402, 0.0488], ["As", 0.1122, 0.8632, 0.0464], ["As", 0.3974, 0.6342, 0.049], ["As", 0.6173, 0.3721, 0.0429], ["As", 0.858, 0.1237, 0.0459], ["As", 0.6359, 0.8755, 0.0491], ["As", 0.8912, 0.6404, 0.0413], ["In", 0.9733, 0.2499, 0.9983], ["In", 0.2116, 0.0325, 0.0156], ["In", 0.0664, 0.7305, 0.9827], ["In", 0.2754, 0.4931, 0.0096], ["In", 0.4752, 0.2653, 0.9927], ["In", 0.7049, 0.0272, 0.9997], ["In", 0.5088, 0.773, 0.9984], ["In", 0.7715, 0.4868, 0.0077], ["O", 0.4543, 0.9362, 0.9894], ["Ta", 0.392, 0.99, 0.943], ["O", 0.5055, 0.9942, 0.8284], ["Al", 0.7544, 0.9506, 0.522], ["O", 0.8588, 0.7949, 0.8982], ["O", 0.5743, 0.8297, 0.7119], ["O", 0.6746, 0.8279, 0.5148], ["Al", 0.0713, 0.5303, 0.6382], ["O", 0.4523, 0.1843, 0.8686], ["Al", 0.1139, 0.4088, 0.5493], ["O", 0.1905, 0.2953, 0.5333], ["Al", 0.6748, 0.6154, 0.9179], ["O", 0.8104, 0.8145, 0.664], ["O", 0.5376, 0.3157, 0.9277], ["O", 0.3426, 0.7385, 0.6677], ["Al", 0.0313, 0.8775, 0.8107], ["O", 0.7385, 0.9364, 0.5761], ["O", 0.7017, 0.1598, 0.8938], ["O", 0.409, 0.3842, 0.4897], ["O", 0.3324, 0.9234, 0.5698], ["O", 0.5363, 0.5615, 0.9153], ["Al", 0.9924, 0.2985, 0.6143], ["O", 0.023, 0.1789, 0.4923], ["O", 0.829, 0.243, 0.8034], ["O", 0.2663, 0.0669, 0.8263], ["O", 0.0658, 0.4195, 0.601], ["O", 0.0839, 0.5525, 0.6935], ["O", 0.7574, 0.971, 0.9404], ["O", 0.6942, 0.431, 0.7928], ["Al", 0.9094, 0.8053, 0.7054], ["Al", 0.9439, 0.2803, 0.5178], ["O", 0.2186, 0.755, 0.5244], ["Al", 0.6463, 0.5667, 0.5288], ["O", 0.6075, 0.147, 0.9716], ["Al", 0.8127, 0.9302, 0.6239], ["Al", 0.8586, 0.6797, 0.8589], ["O", 0.0014, 0.2355, 0.5659], ["Al", 0.4741, 0.3758, 0.5375], ["O", 0.8899, 0.4352, 0.7403], ["Al", 0.5611, 0.0601, 0.6513], ["Al", 0.453, 0.9398, 0.5993], ["O", 0.6314, 0.8291, 0.7912], ["O", 0.9254, 0.4874, 0.6584], ["O", 0.3887, 0.2695, 0.8061], ["Al", 0.0743, 0.9572, 0.5909], ["O", 0.7296, 0.1481, 0.7273], ["Al", 0.5796, 0.11, 0.5488], ["O", 0.0156, 0.3714, 0.907], ["Al", 0.4429, 0.1262, 0.8128], ["O", 0.5236, 0.0652, 0.5979], ["Al", 0.0451, 0.0794, 0.9411], ["O", 0.7444, 0.0508, 0.8085], ["O", 0.8006, 0.2896, 0.5093], ["O", 0.6032, 0.6009, 0.7244], ["Al", 0.6654, 0.8226, 0.6704], ["O", 0.8855, 0.3852, 0.977], ["Al", 0.0781, 0.3328, 0.8609], ["O", 0.0087, 0.5822, 0.9589], ["O", 0.6763, 0.8688, 0.8629], ["Al", 0.5729, 0.7313, 0.755], ["O", 0.2144, 0.6321, 0.9819], ["Ta", 0.8788, 0.6286, 0.5653], ["Al", 0.458, 0.4346, 0.9224], ["Al", 0.317, 0.7271, 0.7831], ["Al", 0.6175, 0.22, 0.7023], ["O", 0.7822, 0.6103, 0.5189], ["O", 0.5697, 0.1901, 0.789], ["O", 0.9184, 0.1515, 0.9423], ["O", 0.3533, 0.9005, 0.4808], ["O", 0.8318, 0.4918, 0.5839], ["O", 0.1492, 0.8284, 0.6001], ["O", 0.2093, 0.7164, 0.7447], ["Al", 0.4554, 0.6807, 0.9043], ["O", 0.3054, 0.6147, 0.8139], ["O", 0.2928, 0.907, 0.7257], ["Al", 0.1695, 0.9165, 0.9091], ["O", 0.6176, 0.4298, 0.5392], ["O", 0.057, 0.5909, 0.7732], ["Al", 0.173, 0.5767, 0.7348], ["O", 0.1531, 0.9046, 0.7825], ["O", 0.405, 0.7483, 0.9475], ["O", 0.7665, 0.5314, 0.9433], ["O", 0.1648, 0.4684, 0.8507], ["O", 0.0451, 0.7918, 0.6822], ["Ta", 0.9303, 0.4842, 0.9301], ["Al", 0.334, 0.5921, 0.6641], ["O", 0.5848, 0.6376, 0.7986], ["Ta", 0.8474, 0.4213, 0.7929], ["Al", 0.4948, 0.3082, 0.7685], ["O", 0.095, 0.9787, 0.7136], ["Ta", 0.1052, 0.1142, 0.6786], ["O", 0.6671, 0.9579, 0.6526], ["O", 0.4991, 0.1301, 0.6946], ["O", 0.4276, 0.7398, 0.7477], ["O", 0.645, 0.7472, 0.9391], ["O", 0.3793, 0.2964, 0.7303], ["Al", 0.7125, 0.1705, 0.7821], ["Al", 0.0352, 0.7792, 0.6295], ["O", 0.1439, 0.0668, 0.9018], ["Al", 0.3709, 0.1555, 0.7197], ["O", 0.9969, 0.3938, 0.8179], ["O", 0.3219, 0.6195, 0.8985], ["O", 0.9624, 0.1277, 0.7149], ["O", 0.6867, 0.4741, 0.655], ["O", 0.0718, 0.8898, 0.8627], ["Al", 0.5038, 0.6819, 0.6062], ["Al", 0.3533, 0.2894, 0.8564], ["O", 0.6792, 0.0711, 0.506], ["O", 0.3434, 0.854, 0.8079], ["O", 0.2131, 0.2641, 0.8651], ["O", 0.3588, 0.6816, 0.5852], ["O", 0.4907, 0.763, 0.863], ["Al", 0.9042, 0.1161, 0.8276], ["O", 0.7071, 0.1874, 0.5734], ["O", 0.2465, 0.1423, 0.6945], ["O", 0.8747, 0.9264, 0.4982], ["Al", 0.8132, 0.0888, 0.9145], ["O", 0.4661, 0.5697, 0.6443], ["O", 0.3077, 0.5355, 0.7111], ["O", 0.8619, 0.947, 0.7189], ["O", 0.5942, 0.6017, 0.4809], ["Al", 0.6211, 0.7386, 0.8362], ["O", 0.5444, 0.2472, 0.5353], ["O", 0.0799, 0.0209, 0.5445], ["O", 0.8478, 0.3023, 0.6252], ["O", 0.0177, 0.9373, 0.9382], ["Al", 0.131, 0.6436, 0.5189], ["O", 0.8862, 0.029, 0.8737], ["O", 0.8849, 0.6648, 0.7253], ["Ta", 0.5587, 0.1596, 0.9136], ["O", 0.0302, 0.189, 0.8441], ["Al", 0.9519, 0.9044, 0.8925], ["O", 0.3873, 0.4164, 0.9692], ["O", 0.9544, 0.893, 0.6104], ["O", 0.1006, 0.1349, 0.9855], ["O", 0.2015, 0.4484, 0.7649], ["Al", 0.2678, 0.7925, 0.5719], ["Al", 0.337, 0.9955, 0.521], ["O", 0.7928, 0.7379, 0.5859], ["O", 0.3996, 0.1426, 0.9481], ["O", 0.9676, 0.0113, 0.7969], ["Al", 0.3358, 0.4279, 0.7459], ["O", 0.1582, 0.7777, 0.928], ["Al", 0.8312, 0.0783, 0.698], ["O", 0.4613, 0.4529, 0.773], ["O", 0.9127, 0.5659, 0.8828], ["O", 0.5958, 0.3343, 0.7301], ["Al", 0.6467, 0.9521, 0.8206], ["Al", 0.7243, 0.8487, 0.9126], ["O", 0.5978, 0.6504, 0.5668], ["Al", 0.6637, 0.7926, 0.5672], ["Al", 0.4183, 0.891, 0.8515], ["Al", 0.592, 0.5153, 0.7697], ["O", 0.1894, 0.5339, 0.5473], ["O", 0.2282, 0.5506, 0.63], ["O", 0.3964, 0.4445, 0.5721], ["Al", 0.2683, 0.6959, 0.9399], ["O", 0.3247, 0.9156, 0.8919], ["O", 0.9962, 0.6644, 0.5314], ["Ta", 0.4088, 0.8407, 0.6997], ["O", 0.3802, 0.0731, 0.764], ["O", 0.3809, 0.4227, 0.8757], ["O", 0.0046, 0.6461, 0.6132], ["Al", 0.6841, 0.3011, 0.5414], ["O", 0.5256, 0.0024, 0.9103], ["O", 0.5331, 0.8261, 0.5905], ["Al", 0.1636, 0.1293, 0.855], ["O", 0.2523, 0.1088, 0.5123], ["O", 0.6112, 0.7053, 0.6471], ["O", 0.0591, 0.2471, 0.6559], ["O", 0.7122, 0.6559, 0.8673], ["Al", 0.3014, 0.543, 0.5821], ["O", 0.1196, 0.0429, 0.6298], ["O", 0.4453, 0.9436, 0.6545], ["Al", 0.1056, 0.4822, 0.8028], ["Al", 0.9788, 0.0009, 0.7443], ["Al", 0.1224, 0.1598, 0.5336], ["Al", 0.281, 0.9739, 0.7844], ["Al", 0.5983, 0.5727, 0.671], ["Al", 0.9408, 0.679, 0.7771], ["Al", 0.7663, 0.1842, 0.6209], ["O", 0.2422, 0.9604, 0.9586], ["Al", 0.1365, 0.8415, 0.7307], ["O", 0.1408, 0.6178, 0.4676], ["Al", 0.9412, 0.5381, 0.7072], ["O", 0.9341, 0.7613, 0.8226], ["O", 0.6527, 0.1848, 0.6524], ["O", 0.8575, 0.576, 0.805], ["O", 0.8419, 0.0731, 0.643], ["O", 0.9932, 0.819, 0.7552], ["Al", 0.808, 0.4435, 0.6334], ["O", 0.0029, 0.4141, 0.5135], ["O", 0.4765, 0.0332, 0.5219], ["Al", 0.2921, 0.5338, 0.8566]]}, "definitions": "The barrier for holes is the channel's valence edge less the insulator's, and that for electrons is the insulator's conduction edge less the channel's. By our own rule, the glass's valence edge passes over one filled level for every 20 anions, which in oxides usually puts it 0.2 to 0.7 eV under the highest, and with nitrogen can put it further. Its conduction edge passes over up to as many empty levels that are spread over fewer than ten atoms.", "run_times": ["r²SCAN and HSE06 on the channel's crystal in our DFT code (8 atoms): 52 s on 16 vCPUs (AMD EPYC).", "melt, quench and vibrations of the glass with PET-MAD, 6 runs (120 atoms): 1,662 to 2,682 s each on 4 vCPUs (AMD EPYC).", "r²SCAN relaxation of the glass in our DFT code, 6 runs (120 atoms): 97 to 299 s each on 16 vCPUs (AMD EPYC, Intel Xeon).", "levels of the glass in our DFT code, once with HSE06 and twice with dielectric-dependent PBE0, 6 runs (120 atoms): 149 to 371 s each on 16 vCPUs (AMD EPYC, Intel Xeon).", "melt and quench of the insulator on the channel with PET-MAD, 10 runs (282 atoms): 761 to 1,756 s each on 16 vCPUs (AMD EPYC, Intel Xeon).", "r²SCAN relaxation of the stack in our DFT code, 10 runs (282 atoms): 248 to 1,060 s each on 16 vCPUs (AMD EPYC, Intel Xeon)."]}